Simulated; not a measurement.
{"formula": "Cs4AmO4", "space_group": "C2/m", "property": "orbital make-up of the electronic states", "method": {"name": "r²SCAN, with Löwdin's projections of the states", "program": "our DFT code", "known_error": "In our tests on 61 crystals, our DFT code and VASP agreed within 0.05 eV on a centre and 1 point on a share nine times in ten, but another choice of orbitals often changes a share by 10 to 60% of itself, and typically moves a centre by 0.1 eV, or by 0.3 for an early metal's d and 0.7 for a metal's p."}, "notes": ["Our DFT code projects the states on free atoms' orbitals, made orthogonal by Löwdin's method, and our own script averages over energy, so counts and shares are approximate.", "A shell's centre is the mean energy of the middle 80% of its filled states, over all its element's atoms, and its marks are the means around their 10% and 90% points. Its count includes its share of the bonds, so a formally empty shell has one too.", "What a shell has below the lowest energy that is counted, as in the 2s bands of N, O and F, is left out, so its count can be short.", "Energies are from the valence-band top, and states are counted down to −12 eV, or −17 for Cs 5p. A shell may have gaps between its marks, so its centre is a mean and needn't be a level. Weight in a distant band can pull a mark far out, and the centre too.", "In reality the 5f states of Am are much changed by spin–orbit coupling and by correlation, which are left out, so their figures are only a rough guide.", "The shares of the highest filled and the lowest empty state are means over any states that are degenerate with them. Those within 0.3 eV can differ, since a flatter band nearby can outweigh that state.", "The rest of the states lies in shells that aren't named, such as most elements' outer s, or in no orbital, as between the atoms. Most metals' empty p shells aren't projected on, so their neighbours' counts and shares take in part of that weight.", "The empty d shell of Cs isn't projected on, so the other atoms' shares take in part of that weight.", "The d shell of Am is wide enough to take in part of the neighbours' states, so its weight in the filled states can be too high.", "These states are calculated without spin–orbit coupling, which would split Cs 5p.", "The remaining notes are on the crystal's structure and ground state.", "Nearly all the compounds of Am from which the hull is built are copies of like elements' compounds, so a missing competing phase is likelier than usual.", "A partly filled 5f shell has several states in r²SCAN, and a calculation can end in one that is up to 0.1 eV per atom above the lowest, with another gap and another ranking of the magnetic orders. In our tests against measurement, r²SCAN bound trivalent americium too weakly, by about 0.8 eV for each Am atom, and tetravalent by 0.4. So it can make americium divalent where it really isn't.", "r²SCAN puts the filled 5f levels of americium too high and the empty ones too low, so the real gap may be much wider than r²SCAN's, as it was by 1.5 to 2 eV in our tests of three dioxides.", "r²SCAN can choose the wrong magnetic order, or give one to a crystal that really has none."], "caution": "The crystal's structure or ground state is in some doubt; see the notes after the results.", "structure": {"cell": {"a": 13.779, "b": 3.767, "c": 10.141, "beta": 121.23}, "sites": [["Cs", "4i", 0.2089, 0, 0.8093], ["Cs", "4i", 0.403, 0, 0.6201], ["Am", "2a", 0, 0, 0], ["O", "4i", 0.1483, 0, 0.2297], ["O", "4i", 0.4301, 0, 0.0661]], "relaxed_in": "r²SCAN", "starting_structure": "a guess, made by putting other elements into another crystal's structure, with its cell estimated from like compounds, by learned potentials and a fit to DFT's volumes"}, "values": {"filled_shells": {"Cs 5p": {"electrons_per_atom": 5.9, "centre_eV": -9.83, "lower_mark_eV": -10.6, "upper_mark_eV": -9.2}, "Am 6d": {"electrons_per_atom": 1.4, "centre_eV": -3.21, "lower_mark_eV": -7.0, "upper_mark_eV": -2.5}, "Am 5f": {"electrons_per_atom": 5.9, "centre_eV": -1.52, "lower_mark_eV": -2.9, "upper_mark_eV": -0.6}, "O 2p": {"electrons_per_atom": 5.0, "centre_eV": -2.64, "lower_mark_eV": -3.6, "upper_mark_eV": -1.8}}, "shares_within_0.3_eV_of_the_valence_band_top_percent": {"Am 5f": 52, "O 2p": 42, "Am 6d": 1, "the rest": 5}, "shares_within_0.3_eV_of_the_conduction_band_bottom_percent": {"Am 5f": 73, "O 2p": 21, "the rest": 6}, "shares_of_the_highest_filled_state_percent": {"Am 5f": 49, "O 2p": 47, "the rest": 3}, "shares_of_the_lowest_empty_state_percent": {"Am 5f": 73, "O 2p": 19, "the rest": 8}, "other_spins_edge_below_the_valence_band_top_eV": 1.84, "other_spins_edge_above_the_conduction_band_bottom_eV": 0.45, "top_and_bottom_have_opposite_spins": false}, "ground_state": {"method": "r²SCAN", "program": "our DFT code", "energy_above_hull_meV_per_atom": 0, "magnetic_order": "ferromagnetic", "kind_of_order_is_decided_in_this_method": false}, "notes_on_the_results": {"notes": ["The highest energy at which Cs 5p holds most of the states is −8.86 eV, and the next band begins 5.00 eV above that.", "The remaining notes are on the crystal's structure and ground state.", "The ground state's moments on americium are the spins alone, without the orbital moments that spin–orbit coupling brings. The real moments on americium, and their order, may be quite different, or they may vanish.", "The magnetic order is undecided, since the lowest states are too close to rank with confidence."]}, "run_times": {"this_property": ["Our DFT code, r²SCAN single point with density of states (9 atoms, 8×8×8 k-mesh, 16×16×16 k-mesh for the density of states, spin-polarised): 3.9 min on 16 vCPUs (Intel Xeon)."]}}